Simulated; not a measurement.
{"formula": "Mg2InSbN4", "space_group": "Pmn2_1", "property": "point defect", "of": {"defect": "Zn on In's site"}, "method": {"name": "r²SCAN supercell at one k-point, searched from several starting structures in PBEsol, corrected for its size, and set against HSE06's band edges", "program": "VASP 6.6.1, with our DFT code for the band edges and the permittivity, and pydefect 0.10.1 for the correction", "known_error": "Twenty-four acceptors' levels were 0.26 eV from measured ones on average, and mostly too deep, and localised holes were up to 0.8 eV too deep; formation energies were 0.5 eV off for Schottky and Frenkel pairs, nearly all in halides, and a like calculation of neutral oxygen vacancies was 0.8 eV off."}, "notes": ["Charges from +3 to −1 were calculated, in a supercell of 64 atoms whose images lie 10.6 Å apart. There, at one mean-value k-point, away from Γ, VASP relaxed 19 defect structures with PBEsol, and then, with r²SCAN, the best at each charge that the defect held. A relaxation stops, often at its first step in the second functional, once it is predicted to gain under 4 meV more in the first or 8 meV in the second, and that gain is counted. One that runs out of steps may have up to 50 meV left. The size correction (after Kumagai and Oba) uses a static permittivity of 8.4 to 10.4 by axis.", "Only the nearest neighbours are listed, so longer bonds may be left out.", "The remaining notes are on the crystal's structure and ground state.", "The gap in r²SCAN is typically 20 to 30% too narrow, by our tests."], "caution": "Some of these results are doubtful; see the notes after them.", "values": {"host_band_gap_eV": 2.24, "stable_charges": [2, 0, -1], "transition_levels": [{"charges": "+2/0", "above_valence_band_eV": null, "below_conduction_band_eV": null}, {"charges": "0/-1", "above_valence_band_eV": 0.8, "below_conduction_band_eV": 1.45, "kind": "hole localised at the defect"}], "formation_energy_with_fermi_level_at_valence_band_top_eV": {"+2": 1.44, "+1": 2.08, "0": 1.83, "-1": 2.62}, "formation_energy_with_fermi_level_in_mid_gap_eV": 1.5, "growth_for_these_energies": {"chemical_potentials_from_elements_at_0_K_eV": {"Zn": -0.29, "In": -0.39}, "in_equilibrium_with": ["solid InSb from the Materials Project", "solid Mg₃N₂ from the Materials Project", "solid Mg₂SbN₃ from the Materials Project", "solid Mg₂ZnN₂ from our own calculations"]}, "unpaired_electrons": {"+2": 1, "0": 1, "-1": 0}}, "structure": {"cell": {"a": 6.831, "b": 5.943, "c": 5.486}, "sites": [["Mg", "4b", 0.2492, 0.167, 0], ["In", "2a", 0, 0.3351, 0.4989], ["Sb", "2a", 0, 0.6701, 0.9952], ["N", "2a", 0, 0.349, 0.1022], ["N", "2a", 0, 0.6779, 0.632], ["N", "4b", 0.2355, 0.8337, 0.1177]], "relaxed_in": "r²SCAN", "starting_structure": "a calculated one from the Alexandria database"}, "ground_state": {"method": "r²SCAN", "program": "our DFT code", "energy_above_hull_meV_per_atom": 7, "magnetic_order": "none"}, "notes_on_the_results": {"notes": ["Aligned by the mean electrostatic potential, HSE06's valence-band top lies 0.54 eV below r²SCAN's, and its conduction-band bottom 0.16 eV above r²SCAN's, whose gap is 1.55 eV with the supercell's settings. These values leave out spin–orbit coupling, which hardly changes the ground state's gap. Unless it is said below, a deep level stays put while those edges move, so its depth changes by that edge's shift.", "The level (+2/0) isn't settled, since if the localised hole comes out too deep, it comes out too near the valence band. The crossing (+2/−1) doesn't depend on that, and lies 0.39 eV above the valence-band top. At the level (0/−1) the hole is localised on a single N (one with 2 Mg, 1 Sb and 1 Zn neighbours). Its energy is taken from the orbital that it empties, in the distorted cell with that orbital filled, since r²SCAN would spread it out, and moves with the valence-band top from r²SCAN to HSE06. In our tests holes that spread this far over their neighbours came out 0.2 to 0.3 eV too deep in a cell of the usual size.", "At a charge of −1, it has 4 N at 2.09 Å, where In had 4 N at 2.17 Å. At a charge of +2, with one unpaired electron and 78% of the atoms' spin on two N, it has 4 N at 1.91 to 2.20 Å, where In had 4 N at 2.17 Å, and lies 0.5 Å off the site, and 2 N atoms have moved 1.1 to 1.2 Å off their sites, and two N have formed a bond of 1.34 Å. At a charge of 0 the defect has the localised hole. 48% of its orbital is on one N, with 10% on one Zn and 6% on another N nearby. The first N's bond to Sb, of 1.98 Å, lengthens by 0.04 Å, its 2 bonds to Mg, of 2.07 Å, lengthen by 0.03 Å, and its bond to Zn, of 2.08 Å, lengthens by 0.27 Å.", "By these energies the crystal can't form from N₂ at 1000 K and 1 bar (−1.03 eV for N), so, of the growths that its competing phases allow, the one that needs the least of that gas is taken, whether or not it is the best. These energies put the crystal 1 meV per atom above its competing phases of other formulas, which is within the functional's error, so it is taken as level with them, which narrows the chemical potentials' range or fixes them.", "The following capture's numbers are only for information, and aren't settled, since the carrier is loosely trapped, and in GaN such a one's emission came out 0.8 eV too low. At a charge of 0 the defect can capture an electron from the conduction-band bottom, which frees 1.45 eV. The atoms then move, by 1.9 amu^½ Å in mass-weighted distance, and give 0.51 eV to phonons, so the emission peaks at 0.94 eV. Of that relaxation, 0.15 eV is the correction for the cell's size, mostly for the ions' polarisation beyond it. The motion and its forces are only those within the cell. By the forces that set off that motion, the phonons' mean energy is 50 meV, and so the Huang–Rhys factor is 10. That makes the band 0.37 eV wide at half its height in the cold, and 0.43 eV at 300 K. The two states' parabolas cross 0.43 eV up, which is the classical barrier to capture without light. Any error in HSE06's gap passes into these energies.", "These further numbers aren't settled. A state at a charge of +3 isn't counted, since this method can't put a further, loosely held hole on the same footing as the trapped first one. If it is counted, then by r²SCAN's own states, at +3, +2, +1, 0 and −1, without the trapped one, (+3/+2) lies 0.19 eV above the valence-band top.", "These numbers aren't settled, and are only for information. Counted from the valence-band top, the runs put the level (+2/0) at 0.19 eV."]}, "run_times": {"this_property": ["Our DFT code, r²SCAN single point (16 atoms, 48 k-points): 11 s on 4 vCPUs (AMD EPYC).", "Our DFT code, HSE06 single point (16 atoms, 54 k-points): 61 s on 16 vCPUs (AMD EPYC).", "Our DFT code, r²SCAN single point with band energies (16 atoms, 108 k-points, bands at 4 k-points): 18 s on 4 vCPUs (AMD EPYC).", "Our DFT code, r²SCAN DFPT Γ-point phonons, permittivity and Born charges with their ground state (16 atoms, 72 k-points, 336-point k-mesh for the density and further k-points of its own for the field's response): 2.9 min on 16 vCPUs (AMD EPYC).", "pydefect, finite-size charge corrections, 27 runs: 2 to 4 s each on 4 vCPUs, summing to 72 s.", "Its runs, timed or not, include those on the perfect crystal, and any on an element, but not those behind its hull of competing phases."]}}